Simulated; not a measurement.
{"formula": "Ir2Si", "space_group": "Pnma", "property": "lattice thermal conductivity", "of": {"temperature_K": 300}, "method": {"name": "the phonons' Boltzmann equation with three-phonon, four-phonon and isotope scattering but none by electrons, and wave-like tunnelling between branches, on forces from r²SCAN", "program": "The DFT code, phono3py 4.13 and FourPhonon 1.3, with our own scripts for the force constants", "known_error": "In our test on six metals, against the lattice's part in published calculations that have the electrons' scattering, three came within 15% and three were about 2 to 4 times too high, and four carbides and nitrides that we checked for their high values were 4 to 9 times too high."}, "notes": ["The conductivity is a mean over directions, for the perfect lattice as it is at 0 K, whether or not that survives to this temperature.", "The force constants were fitted to the forces in 118 randomly displaced supercells, without the long-range forces of Born charges, which need a gap.", "In r²SCAN the crystal has no gap, or one of under 0.1 eV. Heat that electrons carry, which is most of a good metal's, is left out, and so is their scattering of phonons. In our test, InAs, InSb and black phosphorus, whose calculated gaps are under 0.1 eV, came within 13% of their measured conductivities. Cu, TiC and θ-TaN came within 15% of the lattice's part in published calculations that have that scattering, but W was 4 times as high. Al was about 2 to 3.5 times as high as published even without it. TiN, HfN, TaC and NbC, which were checked for their high values, were 4 to 9 times as high as published lattice parts.", "The strongest bonds set the cubic forces' share, which says little of a loosely held atom.", "The carriers' medians are weighted by the heat that each mode carries, and that of the free path needn't be the product of the other two. These medians follow whichever modes still carry the heat, so more scattering can raise them.", "Branches are counted from the lowest at each wavevector.", "The phonons' mesh has 693 wavevectors, and a listed mode's share of the heat is that of all its equivalent wavevectors together. The modes nearest Γ also stand for the longer waves that the mesh misses, so their shares, and those of the lowest frequencies, depend on the mesh.", "Tunnelling between branches is in the conductivity, and is left out of the shares of the heat and of the medians.", "The grains' walls are taken to scatter every phonon. The values by axis within one grain have the bulk crystal's tunnelling.", "An element's sites are numbered in the order in which the structure lists them.", "The heat capacity and the diffusivity too are the vibrations' alone.", "The supercells' electrons are smeared by 0.2 eV, which weakens any anomaly that comes from the Fermi surface.", "Wavevectors q are in the reciprocal axes of the conventional cell.", "The values leave out spin–orbit coupling.", "The remaining notes are on the crystal's structure and ground state.", "A real form can lie above another if it is made at high pressure or temperature. DFT can also misrank two forms, as r²SCAN puts rutile above anatase, and hcp Co above bcc."], "caution": "The crystal's structure or ground state is in some doubt; see the notes after the results.", "values": {"conductivity_W_per_m_K": 5.9, "conductivity_by_axis_W_per_m_K": {"a": 5.9, "b": 7.7, "c": 4.0}, "isotopically_pure_conductivity_W_per_m_K": 5.9, "conductivity_in_100_nm_grains_W_per_m_K": 4.3, "conductivity_by_axis_within_one_100_nm_grain_W_per_m_K": {"a": 4.3, "b": 5.8, "c": 2.8}, "frequency_below_which_heat_is_carried_in_100_nm_grains_cm-1": {"50%": 91, "90%": 152}, "percent_of_heat_by_the_lowest_three_branches_in_100_nm_grains": 42, "lattice_thermal_diffusivity_mm2_per_s": 2.1, "isochoric_heat_capacity_MJ_per_m3_K": 2.81, "heat_carriers": {"median_free_path_nm": 16, "median_speed_km_per_s": 1.9, "median_lifetime_ps": 10, "percent_of_heat_capacity_that_carries_half_the_heat": 2.5}, "frequency_below_which_heat_is_carried_cm-1": {"50%": 71, "90%": 147}, "percent_of_heat_by_frequency_cm-1": {"0 to 40": 25, "40 to 60": 17, "60 to 80": 14, "80 to 100": 9, "100 to 120": 9, "120 to 140": 12, "140 to 160": 9, "160 to 180": 3, "over 180": 2}, "percent_of_heat_by_branch": {"1": 17, "2": 14, "3": 24, "4": 4, "5": 3, "6": 2, "7 to 36": 36}, "modes_that_carry_the_most_heat": [{"branch": 3, "at": "q = (0, 1/11, 0)", "equivalent_wavevectors": 2, "frequency_cm-1": 39, "speed_km_per_s": 4.9, "lifetime_ps": 63, "percent_of_heat": 4.2}, {"branch": 3, "at": "q = (1/9, 0, 0)", "equivalent_wavevectors": 2, "frequency_cm-1": 34, "speed_km_per_s": 4.7, "lifetime_ps": 64, "percent_of_heat": 3.5}, {"branch": 3, "at": "q = (0, 0, 1/7)", "equivalent_wavevectors": 2, "frequency_cm-1": 29, "speed_km_per_s": 4.5, "lifetime_ps": 75, "percent_of_heat": 3.1}, {"branch": 3, "at": "q = (1/9, 1/11, 1/7)", "equivalent_wavevectors": 8, "frequency_cm-1": 61, "speed_km_per_s": 4.5, "lifetime_ps": 14, "percent_of_heat": 2.2}, {"branch": 3, "at": "q = (1/9, 1/11, 0)", "equivalent_wavevectors": 4, "frequency_cm-1": 54, "speed_km_per_s": 4.8, "lifetime_ps": 21, "percent_of_heat": 2.0}, {"branch": 3, "at": "q = (1/9, 0, 1/7)", "equivalent_wavevectors": 4, "frequency_cm-1": 47, "speed_km_per_s": 4.7, "lifetime_ps": 22, "percent_of_heat": 1.9}, {"branch": 3, "at": "q = (0, 1/11, 1/7)", "equivalent_wavevectors": 4, "frequency_cm-1": 49, "speed_km_per_s": 4.7, "lifetime_ps": 19, "percent_of_heat": 1.8}, {"branch": 2, "at": "q = (1/9, 1/11, 1/7)", "equivalent_wavevectors": 8, "frequency_cm-1": 31, "speed_km_per_s": 2.4, "lifetime_ps": 28, "percent_of_heat": 1.2}], "heat_capacity_weighted_anharmonic_linewidth_percent_of_frequency": 1.5, "cubic_forces_at_classical_thermal_displacements_percent_of_harmonic": 17, "four_phonon_percent_of_heat_carrying_phonons_scattering": 6, "tunnelling_percent_of_conductivity": 3}, "structure": {"cell": {"a": 5.281, "b": 3.985, "c": 7.669}, "sites": [["Ir", "4c", 0.0232, 0.25, 0.2], ["Ir", "4c", 0.1603, 0.25, 0.574], ["Si", "4c", 0.2063, 0.25, 0.8989]], "relaxed_in": "r²SCAN", "starting_structure": "a calculated one from the Materials Project"}, "ground_state": {"method": "r²SCAN", "program": "dft", "energy_above_hull_meV_per_atom": 75, "magnetic_order": "none"}, "notes_on_the_results": {"notes": ["The conductivity would be 7% higher without four-phonon scattering, and 1% lower in the relaxation-time approximation.", "Our own correction for the longest sound waves, which phono3py's mesh samples poorly, gives 11% of the conductivity.", "Tunnelling isn't calculated again for the mean values without four-phonon scattering, with one isotope of each element and in grains, but is held at 0.17 W/(m K).", "By the fitted force constants, the lowest optical mode at Γ is 95 cm⁻¹, moving the atoms mostly along b, with 95% of its kinetic energy on Ir (65% on Ir2 and 30% on Ir1); and the lowest mode of the waves that double the cell, at q = (0, 0, 1/2), is 56 cm⁻¹, moving the atoms mostly along a, with 95% of its kinetic energy on Ir (49% on Ir1 and 46% on Ir2).", "A separate calculation of its harmonic spectrum, by frozen waves, found no imaginary mode at its own wavevectors.", "The remaining notes are on the crystal's structure and ground state.", "Another structure of this formula, one from Alexandria in space group Fm-3m, lies 43 meV per atom below the crystal."]}, "run_times": {"this_property": ["Drawing of randomly displaced supercells: 2 s on 4 vCPUs (AMD EPYC).", "r²SCAN single point, 122 runs: from 16 s (36 atoms, 36 k-points) to 83 s (60 atoms, 4×4×4 k-mesh) on 16 vCPUs (AMD EPYC), summing to 70 min.", "phono3py and FourPhonon, phonon Boltzmann transport with three-phonon scattering and randomly sampled four-phonon processes, after a fit of force constants to given forces (12 atoms, 693 three-phonon q-points): 3.6 min on 16 vCPUs (AMD EPYC).", "Together these used 20 vCPU-hours."]}}